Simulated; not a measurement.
{"formula": "MgTaVO6", "space_group": "P4_2nm", "property": "orbital make-up of the electronic states", "method": {"name": "r²SCAN, with Löwdin's projections of the states", "program": "our DFT code", "known_error": "In our tests on 61 crystals, our DFT code and VASP agreed within 0.05 eV on a centre and 1 point on a share nine times in ten, but another choice of orbitals often changes a share by 10 to 60% of itself, and typically moves a centre by 0.1 eV, or by 0.3 for an early metal's d and 0.7 for a metal's p."}, "notes": ["Our DFT code projects the states on free atoms' orbitals, made orthogonal by Löwdin's method, and our own script averages over energy, so counts and shares are approximate.", "A shell's centre is the mean energy of the middle 80% of its filled states, over all its element's atoms, and its marks are the means around their 10% and 90% points. Its count includes its share of the bonds, so a formally empty shell has one too.", "What a shell has below the lowest energy that is counted, as in the 2s bands of N, O and F, is left out, so its count can be short.", "Energies are from the valence-band top, and states are counted down to −12 eV. A shell may have gaps between its marks, so its centre is a mean and needn't be a level. Weight in a distant band can pull a mark far out, and the centre too.", "The shares of the highest filled and the lowest empty state are means over any states that are degenerate with them. Those within 0.3 eV can differ, since a flatter band nearby can outweigh that state.", "The rest of the states lies in shells that aren't named, such as most elements' outer s, or in no orbital, as between the atoms. Most metals' empty p shells aren't projected on, so their neighbours' counts and shares take in part of that weight.", "These states are calculated without spin–orbit coupling, which would split Ta 5d.", "The remaining notes are on the crystal's structure and ground state.", "The gap in r²SCAN is typically 20 to 30% too narrow, by our tests."], "structure": {"cell": {"a": 4.637, "c": 8.896}, "sites": [["Mg", "2a", 0, 0, 0], ["Ta", "2a", 0, 0, 0.3328], ["V", "2a", 0, 0, 0.6686], ["O", "4c", 0.1866, 0.1866, 0.513], ["O", "4c", 0.1978, 0.1978, 0.8217], ["O", "4c", 0.2109, 0.2109, 0.1792]], "relaxed_in": "r²SCAN", "starting_structure": "a calculated one from the Alexandria database"}, "values": {"filled_shells": {"Ta 5d": {"electrons_per_atom": 2.3, "centre_eV": -4.25, "lower_mark_eV": -5.7, "upper_mark_eV": -2.0}, "V 3d": {"electrons_per_atom": 2.8, "centre_eV": -4.22, "lower_mark_eV": -5.6, "upper_mark_eV": -2.1}, "O 2p": {"electrons_per_atom": 4.9, "centre_eV": -2.91, "lower_mark_eV": -5.3, "upper_mark_eV": -0.9}}, "shares_within_0.3_eV_of_the_valence_band_top_percent": {"O 2p": 98, "V 3d": 1, "the rest": 1}, "shares_within_0.3_eV_of_the_conduction_band_bottom_percent": {"V 3d": 74, "O 2p": 16, "Ta 5d": 8, "the rest": 2}, "shares_of_the_highest_filled_state_percent": {"O 2p": 98, "V 3d": 1}, "shares_of_the_lowest_empty_state_percent": {"V 3d": 73, "Ta 5d": 14, "O 2p": 12, "the rest": 1}}, "ground_state": {"method": "r²SCAN", "program": "our DFT code", "energy_above_hull_meV_per_atom": 96, "magnetic_order": "none"}, "run_times": {"this_property": ["Our DFT code, r²SCAN single point with density of states (18 atoms, 108 k-points, 1,008-point k-mesh for the density of states): 27 s on 16 vCPUs (AMD EPYC)."]}}